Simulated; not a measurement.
{"property": "the formation energy and dipole of a step, from a vicinal face", "crystal": "fcc Ir", "terrace": "(100)", "step": "the step along [010]", "vicinal_face": "(301)", "PBEsol_sizes_ang": {"terraces' width": 5.75, "step's period": 3.84, "step's height": 1.92}, "series": ["The step along [010] on Ir(100), by the terraces' width", "The step along [010] between (100) terraces, on the (301) faces of fcc crystals, by the crystal"], "method": "Plane-wave PAW DFT in VASP 6.6.1, in r²SCAN+rVV10, PBEsol, RPBE and LDA, with the dataset Ir (made for PBE), a cutoff of 400 eV and 0.3 eV of first-order Methfessel–Paxton smearing, from which the energies are extrapolated to none. In rVV10, b is 11.95. PBEsol relaxed the atoms, keeping their symmetry, until no force passed 0.007 eV/Å, with rough real-space projectors and 32 k-points in the whole zone. Each method's energy is a single point on that structure, stretched to the method's own bulk lattice, on 198 k-points in PBEsol and as dense a mesh in the others. Each slab's energy includes a small correction for the truncation of its Ewald sum. The runs have no spin. There is no spin–orbit, zero-point or thermal term. No reconstruction was tried, though some real faces and edges have one.", "definitions": "A vicinal face is a regular staircase of terraces and steps, each one layer high. The step's energy is the face's energy less that of its terraces, for each period or length of step, so it includes the steps' interaction at this spacing. The terraces' part is read from a straight line through the energies of relaxed flat slabs of 4 to 14 layers, whose single points have 1682 k-points, at as many Ir atoms for the area projected on the terrace. That fit, and the mean that gives the terrace's work function, weight the thicker slabs more. The dipole is the fall in the work function from the flat terrace's, times the face's area for each period of step and the vacuum's permittivity, and is positive with its positive end outward. Each slab was cut from the bulk crystal with a centre of inversion, so that its two faces are alike, and no atom is held. Lengths are in Å, and atoms are listed from the outermost in. Neighbours are those within 3.25 Å as cut. An atom's move and the mean change in its distances to them are from the slab as cut. Its d centre is the mean energy of its filled d states, relative to the Fermi level.", "known_errors": "This method missed our check against 13 measured step energies, some of which are free energies at high temperature. r²SCAN+rVV10's median error was 17% (PBEsol 11%, LDA 14%, RPBE 41%), within our mark of 20%, but only 61% of clearly different pairs came in the right order, where we asked for 80%. Its eight values on Cu, Ag, Pt and Pb were all within 20%, and two on TiN(100) within 31%. On Nb(110) it was five times the measured value, whose surface probably held oxygen. Its dipoles were 28% under the measured one on Cu(111), and 76% under on Pt(111). In PBEsol tests, steps' energies on Cu(111), Cu(100), Ru(0001), Mo(110) and Ir(111) stayed within ±1.5% in slabs 16 to 24 Å thick. Al's were up to 17% higher at 18 Å than at 24 Å with a denser k-mesh and wider smearing, and their dipoles were up to 3.5 times as large, or of the other sign. From 24 to 36 Å, four of Al's then stayed within ±3%, though their dipoles still moved by 10 to 28%. One on Ir(110) varied by ±9% from 18 to 30 Å, one on Pb(100) by ±10% from 18 to 24 Å, and one on Pb(111) by ±13% from 18 to 36 Å. On wide terraces of Cu and Ag, a k-mesh 1.7 times as dense each way moved them by 1 to 3%. Relaxing in each method moved those on Cu, Ru, Mo and TiN(100) by at most 0.5%. None of 13 steps found a lower structure when shaken in a cell twice as long.", "step_energy_meV_per_period": {"r²SCAN+rVV10": 535, "PBEsol": 562, "RPBE": 427, "LDA": 591}, "step_energy_meV_per_ang": {"r²SCAN+rVV10": 138.9, "PBEsol": 146.5, "RPBE": 109.7, "LDA": 154.4}, "agreement": "The methods agree on its sign, and their range is 31% of their mean.", "changes_in_PBEsol's_energy_per_period_in_numerical_checks": {"a slab about 13 Å thick in place of 18": "-1 meV (0%)", "a k-mesh about 1.25 times as coarse each way": "+1 meV (0%)", "the two flat slabs of the nearest thicknesses in place of the line through all": "+14 meV (2%)"}, "trial_with_spin": "In r²SCAN+rVV10, on the relaxation's k-mesh and begun with 1 μB on each transition-metal atom, the thinner slab kept no moment over 0.05 μB.", "vicinal_face's_surface_energy_J_per_m2": {"r²SCAN+rVV10": 3.713, "PBEsol": 3.526, "RPBE": 2.783, "LDA": 3.685}, "vicinal_face's_work_function_eV": {"r²SCAN+rVV10": 5.26, "PBEsol": 5.25, "RPBE": 4.99, "LDA": 5.49}, "step_dipole_debye_per_period": {"r²SCAN+rVV10": 0.288, "PBEsol": 0.266, "RPBE": 0.258, "LDA": 0.258}, "change_in_PBEsol's_dipole_on_the_thinner_slab": "-0.005 debye (2%)", "in_PBEsol": {"missing_neighbours_per_period_beyond_the_terraces'": 2.0, "estimate_from_the_terrace's_energy_and_square_roots_of_neighbour_counts_meV_per_period": 848, "fall_in_the_step's_energy_by_relaxation_meV_per_period": 125, "slab": {"face": "(301)", "atoms": {"Ir": 28}, "thickness_in_the_terrace's_layers": 9.3, "cell_ang": [[3.835, 0.0, 0.0], [0.0, 6.064, 0.0], [0.0, 0.0, 28.4]], "upper_face's_atoms_that_lack_neighbours": ["Ir at 0.96 0.29 22.21; 6 neighbours; moved by +0.00 -0.02 -0.18; bonds -3.3%; d centre -2.71 eV", "Ir at 2.88 4.59 21.67; 8 neighbours; moved by +0.00 +0.04 -0.11; bonds -1.7%; d centre -3.03 eV", "Ir at 0.96 2.74 21.14; 9 neighbours; moved by +0.00 +0.01 -0.04; bonds -0.8%; d centre -3.19 eV", "Ir at 2.88 0.93 20.60; 11 neighbours; moved by +0.00 +0.02 +0.03; bonds -0.8%; d centre -3.71 eV"]}}, "terrace's_surface_energy_J_per_m2": {"r²SCAN+rVV10": 3.528, "PBEsol": 3.308, "RPBE": 2.632, "LDA": 3.453}, "terrace's_work_function_eV": {"r²SCAN+rVV10": 5.72, "PBEsol": 5.68, "RPBE": 5.4, "LDA": 5.91}, "bulk_lattices_ang": {"r²SCAN+rVV10": {"a": 3.848}, "PBEsol": {"a": 3.835}, "RPBE": {"a": 3.888}, "LDA": {"a": 3.826}}, "run_times": ["r²SCAN+rVV10 fit of a bulk lattice, in VASP (1 atoms): 113 s on 16 vCPUs (AMD EPYC).", "PBEsol fit of a bulk lattice, in VASP (1 atoms): 34 s on 16 vCPUs (AMD EPYC).", "RPBE fit of a bulk lattice, in VASP (1 atoms): 33 s on 16 vCPUs (AMD EPYC).", "LDA fit of a bulk lattice, in VASP (1 atoms): 56 s on 16 vCPUs (AMD EPYC).", "PBEsol relaxation of a slab, in VASP, 13 runs (4 to 28 atoms): 52 to 1,375 s each on 16 vCPUs (AMD EPYC, Intel Xeon).", "r²SCAN+rVV10 single point of a slab, in VASP, 15 runs (4 to 28 atoms): 196 to 3,228 s each on 16 vCPUs (AMD EPYC, Intel Xeon).", "PBEsol single point of a slab, in VASP, 22 runs (4 to 28 atoms): 46 to 1,279 s each on 16 vCPUs (AMD EPYC, Intel Xeon).", "RPBE single point of a slab, in VASP, 14 runs (4 to 28 atoms): 70 to 772 s each on 16 vCPUs (AMD EPYC, Intel Xeon).", "LDA single point of a slab, in VASP, 18 runs (4 to 28 atoms): 51 to 908 s each on 16 vCPUs (AMD EPYC, Intel Xeon)."]}